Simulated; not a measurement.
{"formula": "MgFeSn2", "space_group": "Cmcm", "property": "magnetocrystalline anisotropy and orbital moments", "method": {"name": "r²SCAN with spin–orbit coupling, in the projected form, by second variation, summed by tetrahedra", "program": "dft", "known_error": "On 20 ferromagnetic metals in our tests, given their measured structures and orders, it had the measured easy direction for 16 and the anisotropy constant within a factor of two for 10, but another order can reverse its sign. r²SCAN has no unique form for spins that can tilt. On 60 random magnets with small cells, in the DFT code but with smearing, older PAW data and coarser k-meshes, the spin–orbit part in its multicollinear form, which we trust less, differed from the projected form's by a median of 21%, and had the other sign for 6. In the projected form, second variation came within 10% of self-consistent runs for 56 of the 58 of those that had both."}, "notes": ["The anisotropy is for 0 K, and includes the dipolar energy. We haven't tested the orbital moments against measurements.", "The remaining notes are on the crystal's structure and ground state.", "r²SCAN puts the magnetic metals Cr, Fe and Co too low in energy beside many of their compounds, so one that has been made can seem unstable, most of all where that element is among its competing phases. r²SCAN puts grey tin, the reference for Sn, about 0.1 eV per atom too far below white tin, the metal (against the real difference in Mehl et al., arXiv:2010.07168). So a metal's formation energy can be about 0.1 eV too high for each Sn atom, as our fit to measured intermetallics also finds, with a wide scatter. That changes its energy above the hull only where elemental Sn is a competing phase.", "r²SCAN can give a metal moments that are too large, or that the real one lacks, and can choose the wrong order."], "caution": "Some of these results are doubtful; see the notes after them.", "structure": {"cell": {"a": 3.813, "b": 10.304, "c": 8.178}, "sites": [["Mg", "4c", 0, 0.0615, 0.25], ["Fe", "4c", 0, 0.7782, 0.25], ["Sn", "8f", 0, 0.3589, 0.0433]], "relaxed_in": "r²SCAN", "starting_structure": "a calculated one from the Alexandria database"}, "values": {"anisotropy_constant_MJ_per_m3": 0.12, "anisotropy_energy_meV_per_magnetic_atom": 0.058, "easy_axis": "a", "hard_axis": "c", "direction_is_clear_of_the_k_point_error": false, "orbital_moments_μB": {"spins along a": {"Fe": 0.089, "Sn": 0.002}, "spins along b": {"Fe": 0.075, "Sn": 0.004}}}, "ground_state": {"method": "r²SCAN", "program": "dft", "energy_above_hull_meV_per_atom": 205, "magnetic_order": "antiferromagnetic"}, "notes_on_the_results": {"notes": ["In the calculated order, spins are parallel out to 3.81 Å, and opposed in all of the Fe–Fe pairs at 4.55 Å and in none at 5.49 Å. The real crystal's pattern can be another.", "Spin–orbit coupling is added to the collinear state by second variation. In r²SCAN the spin moments within atomic spheres are Mg ±0.07, Fe ±2.30 μB.", "The easiest direction comes out as a. Spins along b cost 0.058 meV per magnetic atom more, and along c, the hardest, 0.217. The barrier between the first two is K = 0.117 MJ/m³, to within about 0.081 from the k-points and how they are summed. K is too near its error, so which direction is easier isn't settled.", "In meV per magnetic atom, the energy along b less that along a is made of +0.043 from spin–orbit coupling in second variation with smearing, +0.008 from removing the smearing and +0.007 from the dipolar fields between the atoms (without a sample's shape). Half the change in each element's spin–orbit energy is Mg +0.001, Fe +0.157, Sn −0.104. That splits what two elements cause together equally between them, and would add up to the first part if second order were exact.", "Orbital moments are means over a site's atoms, projected on orthogonalised (Löwdin) atomic orbitals, in second variation, and positive where parallel to the atom's spin.", "The elements' parts nearly cancel, so second variation may be far off a self-consistent result.", "The dipolar part is summed over the spin density of the run without spin–orbit coupling. It leaves out each atom's field on itself, taking an atom to be all the points that lie nearest to it. With touching spheres as the atoms, it would be +0.008 meV per magnetic atom, in place of +0.007.", "In its projected form, r²SCAN sees the spin density only along the direction that is being tested, so a tilt of the spins away from that direction has no exchange field.", "The finest k-mesh has 8,100 points. The directions' energies are summed on it by tetrahedra, which have no smearing but converge more slowly with the k-mesh. The density, the spin and orbital moments and the elements' shares have a Gaussian smearing of 0.1 eV. The PAW data and the cutoff, of 561 eV, are the defaults of the DFT code."]}, "run_times": {"this_property": ["r²SCAN single point (8 atoms, 300 k-points, spin-polarised): 46 s on 4 vCPUs (Intel Xeon).", "NumPy and SciPy, dipolar sum over the spin density: 4 s on 4 vCPUs (Intel Xeon).", "r²SCAN single point with force-theorem magnetic anisotropy, continued from the converged state, 2 runs (8 atoms, 300 k-points, spin-polarised): 4.5 min (2,400-point k-mesh for the non-self-consistent bands) and 10 min (8,100-point k-mesh for the non-self-consistent bands) on 4 vCPUs (Intel Xeon).", "Together these used 62 vCPU-minutes."]}}